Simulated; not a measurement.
{"formula": "GeIrTe", "space_group": "P2_1/c", "property": "Seebeck coefficient against doping and temperature", "of": {"carriers": "electrons"}, "method": {"name": "Boltzmann equation at a constant relaxation time, on HSE06's bands with spin–orbit coupling, as our own script fitted them to its levels and r²SCAN's", "program": "The DFT code and BoltzTraP2 26.3.1", "known_error": "In our tests on 16 doped crystals with gaps under 1 eV in r²SCAN, it missed 66 measured coefficients by 20 μV/K in the median, and nine in ten by under 70."}, "notes": ["Each mass is that of one parabolic band with as many electrons and the same conductivity or Seebeck coefficient.", "The values without an axis are for grains of all orientations side by side. In so low a symmetry the axes are the conductivity's principal ones, which are found anew at each doping and temperature.", "While one sign of carrier conducts, the coefficient depends on how the relaxation time changes with energy, and not on its length. The second set of values has scattering in proportion to the density of states, which in doped crystals missed measurements by more, nearly always falling short, and sometimes had the wrong sign.", "Doping only moves the Fermi level in the static crystal's bands, which is crude at 10²¹ per cm³. Phonon drag and polarons are left out, and whether the crystal can be so doped or so heated isn't calculated."], "caution": "Some of these results are doubtful; see the notes after them.", "structure": {"cell": {"a": 6.438, "b": 6.381, "c": 6.502, "beta": 114.48}, "sites": [["Ge", "4e", 0.1467, 0.1492, 0.3328], ["Ir", "4e", 0.2194, 0.0087, 0.7076], ["Te", "4e", 0.3404, 0.6218, 0.6352]], "relaxed_in": "r²SCAN", "starting_structure": "a calculated one from the Alexandria database"}, "values": {"net_doping_per_cm3": [1e+18, 1e+19, 1e+20, 1e+21], "seebeck_coefficient_microvolt_per_K": {"300 K": [-467, -290, -192, -92], "600 K": [-688, -492, -309, -149], "900 K": [-749, -561, -365, -181]}, "seebeck_coefficient_with_scattering_by_density_of_states_microvolt_per_K": {"300 K": [-342, -153, -17, -29], "600 K": [-499, -303, -127, -53], "900 K": [-594, -405, -217, -91]}, "seebeck_coefficient_by_axis_microvolt_per_K": {"best conducting": {"300 K": [-446, -266, -172, -98], "600 K": [-688, -491, -327, -159], "900 K": [-766, -575, -379, -190]}, "second": {"300 K": [-474, -297, -198, -86], "600 K": [-710, -513, -307, -142], "900 K": [-747, -557, -361, -176]}, "third": {"300 K": [-491, -314, -208, -92], "600 K": [-665, -470, -291, -143], "900 K": [-731, -547, -353, -173]}}, "conductivity_over_relaxation_time_1e18_per_ohm_m_s": {"300 K": [0.051, 0.49, 4.1, 32], "600 K": [0.035, 0.35, 3.4, 28], "900 K": [0.029, 0.28, 2.8, 25]}, "conductivity_over_relaxation_time_by_axis_1e18_per_ohm_m_s": {"best conducting": {"300 K": [0.061, 0.58, 4.3, 36], "600 K": [0.036, 0.36, 3.5, 32], "900 K": [0.032, 0.31, 3.1, 29]}, "second": {"300 K": [0.05, 0.49, 4.3, 34], "600 K": [0.036, 0.36, 3.5, 29], "900 K": [0.029, 0.29, 2.8, 25]}, "third": {"300 K": [0.042, 0.41, 3.8, 27], "600 K": [0.034, 0.34, 3.1, 24], "900 K": [0.025, 0.25, 2.4, 21]}}, "undoped_seebeck_coefficient_microvolt_per_K": {"600 K": 352, "900 K": 252}, "undoped_seebeck_coefficient_with_scattering_by_density_of_states_microvolt_per_K": {"600 K": 171, "900 K": 282}, "undoped_seebeck_coefficient_by_axis_microvolt_per_K": {"best conducting": {"600 K": 710, "900 K": 484}, "second": {"600 K": 216, "900 K": 190}, "third": {"600 K": -441, "900 K": -203}}, "undoped_conductivity_over_relaxation_time_1e18_per_ohm_m_s": {"600 K": 2.5e-05, "900 K": 0.0041}, "undoped_conductivity_over_relaxation_time_by_axis_1e18_per_ohm_m_s": {"best conducting": {"600 K": 3.9e-05, "900 K": 0.0059}, "second": {"600 K": 2.2e-05, "900 K": 0.0037}, "third": {"600 K": 1.4e-05, "900 K": 0.0025}}, "undoped_carriers_of_each_sign_per_cm3": {"600 K": 250000000000000.0, "900 K": 5.1e+16}, "fermi_level_above_the_conduction_band_bottom_eV": {"300 K": [-0.06, 0.0, 0.09, 0.2], "600 K": [-0.23, -0.11, 0.02, 0.17], "900 K": [-0.43, -0.26, -0.07, 0.13]}, "conductivity_mass_in_electron_masses": {"300 K": [0.55, 0.57, 0.68, 0.87], "600 K": [0.8, 0.8, 0.84, 0.99], "900 K": [0.99, 1.0, 1.0, 1.1]}, "seebeck_mass_in_electron_masses": {"300 K": [0.82, 0.94, 1.9, 3.3], "600 K": [2.3, 2.3, 2.5, 3.0], "900 K": [2.6, 2.6, 2.6, 2.7]}, "highest_power_factor_over_relaxation_time_1e10_W_per_m_K2_s": {"300 K": 29, "600 K": 63, "900 K": 81}, "doping_at_that_power_factor_per_cm3": {"300 K": 6e+20, "600 K": 9e+20, "900 K": 1e+21}, "seebeck_coefficient_at_that_power_factor_microvolt_per_K": {"300 K": -115, "600 K": -156, "900 K": -181}, "gap_of_these_bands_eV": 1.32}, "ground_state": {"method": "r²SCAN", "program": "dft", "energy_above_hull_meV_per_atom": 0, "magnetic_order": "none"}, "notes_on_the_results": {"notes": ["The bands are r²SCAN's, corrected by a fit to HSE06's own levels at 51 k-points. Near the edges the fit misses a point that is left out of it by about 5 meV, on average.", "The bands have a gap of 1.32 eV, against a gap of 0.94 eV in r²SCAN with spin–orbit coupling.", "Within 0.3 eV of their bottom, the conduction bands have minima at the zone-boundary point k = (0.5, 0.5, −0.5) (one valley), at the zone-boundary point k = (0.5, 0.5, −0.5) (one valley, 0.09 eV higher), at a point near k = (0.23, 0.45, 0.2) (2 valleys, 0.11 eV higher), at a point near k = (0.13, 0.4, −0.45) (4 valleys, 0.14 eV higher) and further off at other points. Here k is in the reciprocal axes of the conventional cell. Valleys with a barrier of under 15 meV between them count as one. Where two bands cross, the interpolation can make the crossing look like a valley.", "The sums count the calculated bands' states within 1.2 eV of the band edges, with BoltzTraP2's limit on the Fermi function's argument (fd._FD_XMAX) set to 60. For the second set, our script finds the mean squared velocity at each energy in bins of 0.005 meV, on up to eight randomly shifted k-meshes.", "BoltzTraP2 interpolated the bands from 570 k-points that symmetry leaves distinct, and misses further points near the edges by about 3 meV. As a check, the sums were repeated with those further points in the interpolation, with other random shifts. That changes the given tables of Seebeck coefficients and conductivities by 5% or less, with a coefficient's size taken as at least 86 μV/K and at most 500.", "The undoped values hang on the gap, and the coefficient above all on the assumption that electrons and holes have the same relaxation time. At 600 and 900 K they hold only for a perfect crystal, since a real one's defects can outnumber so few carriers. At 300 K so few carriers cross the gap that they aren't given.", "The highest power factor is sought among the dopings of 10¹⁷ to 10²¹ per cm³ that give the coefficient the carriers' own sign, and leave the Fermi level within 0.5 eV of the gap. At 900 K it is still rising at one of those limits.", "The remaining notes are on the crystal's structure and ground state.", "Learned potentials relaxed some other structures of this formula and put them higher, and DFT didn't calculate them, so one may still be lower.", "Without spin–orbit coupling, a narrow gap in r²SCAN of a compound of Sb, Te, Hg or Tl can be too wide as well as too narrow."]}, "run_times": {"this_property": ["r²SCAN+SOC single point with band energies, 12 runs (12 atoms, 72 k-points): from 17 s (bands at 9 k-points) to 48 s (bands at 71 k-points) on 16 vCPUs (AMD EPYC), summing to 7.2 min.", "Gaussian-process model of a hybrid's correction to the bands, 4 runs: 2 s each on 4 vCPUs (Intel Xeon), summing to 8 s.", "HSE06+SOC single point with band energies, 6 runs (12 atoms, 20 k-points, light settings): from 64 s (bands at 6 k-points) to 74 s (bands at 9 k-points) on 32 vCPUs (AMD EPYC), summing to 6.7 min.", "BoltzTraP2, band interpolation and Boltzmann transport, 2 runs (12 atoms, 10 bands): 13 s (570 irreducible k-points) and 19 s (610 irreducible k-points) on 4 vCPUs (AMD EPYC).", "BoltzTraP2, band interpolation and search for valleys (12 atoms, 10 bands, 570 irreducible k-points): 4 s on 4 vCPUs (Intel Xeon).", "Together these used 5.6 vCPU-hours."]}}